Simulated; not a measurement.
{"formula": "Pt3Bi2Te2", "space_group": "C2/m", "property": "plasma frequency and Fermi velocity", "method": {"name": "r²SCAN", "program": "The DFT code and BoltzTraP2 26.3.1", "known_error": "In our tests on 28 metals, its plasma frequencies missed the measured ones by 13% in the median and were mostly too high, most of all in the magnets Fe and FeSn, at 1.7 and 2.6 times the measured."}, "notes": ["BoltzTraP2 interpolated the bands from 2576 irreducible k-points. The sums over the Fermi surface are at 300 K, without spin–orbit coupling. The plasma frequency is Drude's, unscreened. All electrons are taken to have one mean free path λ, which isn't calculated. Correlations that make electrons heavier are left out."], "structure": {"cell": {"a": 13.111, "b": 4.309, "c": 7.065, "beta": 121.57}, "sites": [["Pt", "2a", 0, 0, 0], ["Pt", "4i", 0.2604, 0, 0.2356], ["Bi", "4i", 0.3648, 0, 0.7012], ["Te", "4i", 0.1195, 0, 0.7769]], "relaxed_in": "r²SCAN", "starting_structure": "a calculated one from the Alexandria database"}, "values": {"plasma_frequency_eV": 4.4, "rms_fermi_velocity_1e5_m_per_s": 5.94, "resistivity_times_mean_free_path_1e-16_ohm_m2": 16.2, "lowest_plasma_frequency_eV": 3.48, "highest_plasma_frequency_eV": 5.22, "resistivity_times_mean_free_path_along_best_axis_1e-16_ohm_m2": 12.2, "resistivity_times_mean_free_path_along_worst_axis_1e-16_ohm_m2": 23.6}, "ground_state": {"method": "r²SCAN", "program": "dft", "energy_above_hull_meV_per_atom": 61, "magnetic_order": "none"}, "notes_on_the_results": {"notes": ["The plasma frequency is 5.22 eV at 4° from the normal to the ab plane, 4.33 along b and 3.48 at 4° from a, with a root mean square of 4.40. On their own k-mesh, these sums have 0.51 states per eV and atom at the Fermi level.", "The resistivity times λ is 12.2 × 10⁻¹⁶ Ω m² at 5° from the normal to the ab plane, 16.5 along b and 23.6 at 5° from a, with a harmonic mean of 16.2."]}, "run_times": {"this_property": ["r²SCAN single point with band energies, 8 runs (7 atoms, 288 k-points): from 7 s (bands at 144 k-points) to 32 s (bands at 1,288 k-points) on 16 vCPUs (AMD EPYC), summing to 2.8 min.", "BoltzTraP2, band interpolation and Boltzmann transport, 4 runs (7 atoms, 5 bands): from 5 s (352 irreducible k-points) to 31 s (2,576 irreducible k-points) on 4 vCPUs (Intel Xeon), summing to 51 s.", "Together these used 48 vCPU-minutes."]}}